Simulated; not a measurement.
{"property": "charge levels of a point defect", "host": "4H-SiC", "formula": "SiC", "space_group": "P6_3mc", "defect": "an interstitial C", "symbol": "C_i", "method": "The defects' values and the gaps are calculated by DFT, and not measured. The main ones are the hybrid HSE06's, with r²SCAN's beside them where those were obtained. The program is the DFT code, a plane-wave PAW code, at 420 eV, with one mean-value k-point in each supercell. In every functional the cell is held at r²SCAN's lattice, and the host's sites and the distances between them are r²SCAN's. At each charge r²SCAN relaxed many starts in the small cell (sites, bonds made or broken, spins and random moves), and the best of those in the main cell. HSE06 then relaxed the best few at the charges that might be stable, with further starts where a carrier might settle on one atom. In the main cell the lowest states' energies add r²SCAN's change from that k-point to a 2×2×2 mesh. Charged cells have Kumagai and Oba's correction (Phys. Rev. B 89, 195205), by our own code, with the static permittivity. Band edges are the perfect crystal's in the same functional, a hybrid's from a coarse mesh plus r²SCAN's change to a fine one, and they aren't shifted to the measured gap. As a check of the size, r²SCAN's lowest structures were relaxed again in the large cell. There is no spin–orbit coupling, dispersion term or vibrational energy. Each run's spin is collinear and fixed. Open shells with no net spin were tried only on dangling bonds in a covalent crystal, or where some moments had turned over by themselves. Holes on separate anions were mostly tried only with parallel spins, so their net spin is undecided.", "known_error": "Against 60 measured levels of pairs, most of them in Si and none a deep one in an oxide, this method's HSE06 missed by 0.09 eV on average and by at most 0.42, so close levels or spins may be in the wrong order, and 14 of the 60 came out metastable or at or beyond a band's edge. Against 18 measured binding energies HSE06 missed by 0.21 eV on average and by at most 0.74, nearly always binding too strongly. Other functionals' values weren't checked against measurements. Levels in wide-gap oxides and nitrides are probably less sure, since they move with the share of exact exchange. The large cell moved about 95% of r²SCAN's levels and bindings by 0.09 eV or less, though it tends to move a layered host's further. Searching 61 defects again, with three times the random moves, found a lower state in HSE06 for 5 of them, by 0.2 to 0.5 eV, and at 7 of 183 stable charges.", "definitions": "Each charge has the lowest sites, shape and spin that were found for it, so a level may join states on unlike sites. Levels are thermodynamic. Stable charges, structures and unlabelled values are HSE06's. A level at or just beyond an edge is of a localised state, and may lie inside the real gap, above all where HSE06's is too narrow. Another functional's values are for the same charges, from its own valence band, and may lie outside its own gap. They're left out where no such state was obtained in it, or its lowest isn't counted. A state isn't counted if a carrier has over 30% of its weight spread on the far half of the atoms, so shallow, hydrogen-like levels are missing, and such a donor or acceptor shows as charged across the gap. Nor is one in which the host breaks down at an extreme charge, by joining its anions with more holes than the parts bring or by further atoms leaving their sites, though most that have a milder charge's shape do count, as do most pairs with v_O at +2. Such states weren't searched in full. A state's energy is its cell's less the perfect cell's, with its electrons exchanged at the valence band's top and no reservoir for its atoms. Its nearest atoms are in Å from its middle. An atom's moment is the spin in its share of the cell, which can be a neighbour's dangling bond's. A small v is a vacancy.", "notes_with_values_in_HSE06_unless_they_name_another_method": ["Some of these results are doubtful; see the notes after them."], "band_gap_eV": {"HSE06": 3.14, "r2SCAN": 2.6}, "stable_charges_in_HSE06": [2, 1, 0, -1, -2], "charge_transition_levels": [{"transition": "(+2/+1)", "above_valence_band_eV": {"HSE06": 0.99, "r2SCAN": 0.63, "r2SCAN_in_the_large_cell": 0.63}, "below_conduction_band_in_HSE06_eV": 2.15}, {"transition": "(+1/0)", "above_valence_band_eV": {"HSE06": 1.56, "r2SCAN": 1.15, "r2SCAN_in_the_large_cell": 1.11}, "below_conduction_band_in_HSE06_eV": 1.58}, {"transition": "(0/-1)", "above_valence_band_eV": {"HSE06": 2.54, "r2SCAN": 2.18, "r2SCAN_in_the_large_cell": 2.23}, "below_conduction_band_in_HSE06_eV": 0.6}, {"transition": "(-1/-2)", "above_valence_band_eV": {"HSE06": 2.78, "r2SCAN": 2.41, "r2SCAN_in_the_large_cell": 2.27}, "below_conduction_band_in_HSE06_eV": 0.36}], "states": [{"method": "HSE06, with r²SCAN's change to the finer mesh in its energy", "charge": 2, "stable_for_fermi_levels_eV": [0.0, 0.99], "net_spin_μB": 0, "structure": "One C lies 0.64 Å from a 4-fold site of C, with 1 C at 1.26 Å and 2 Si at 1.89 to 1.91 Å. Of the host's other atoms, these have drawn apart: Si–C from 1.89 to 2.64 Å and Si–C from 1.89 to 2.62 Å.", "energy_eV": {"HSE06": -246.88}, "of_which_Kumagai_Oba_correction_eV": 0.781, "nearest_atoms": ["C 0.00 0.00 0.00", "C -0.89 -0.52 0.72", "Si 1.36 0.78 1.05", "Si -0.39 -0.23 -1.85", "Si -2.25 0.72 1.14", "Si -0.50 -2.32 1.14"], "next_state_found": {"method": "HSE06, with r²SCAN's change to the finer mesh in its energy", "higher_by_eV": {"HSE06": 0.19}, "net_spin_μB": 0, "structure": "One C lies 0.70 Å from a 4-fold site of C, with 1 C at 1.25 Å and 2 Si at 1.88 Å. Of the host's other atoms, these have drawn apart: Si–C from 1.88 to 2.59 Å and Si–C from 1.88 to 2.58 Å."}}, {"method": "HSE06, with r²SCAN's change to the finer mesh in its energy", "charge": 1, "stable_for_fermi_levels_eV": [0.99, 1.56], "net_spin_μB": 1, "structure": "One C lies 0.66 Å from a 4-fold site of C, with 1 C at 1.31 Å and 2 Si at 1.83 Å. Of the host's other atoms, these have drawn apart: Si–C from 1.89 to 2.63 Å and Si–C from 1.89 to 2.58 Å. Its largest moments, in μB, are 0.41 on C and 0.27 on C.", "energy_eV": {"HSE06": -245.888}, "of_which_Kumagai_Oba_correction_eV": 0.225, "nearest_atoms": ["C 0.00 0.00 0.00", "C 0.90 0.53 0.78", "Si 0.36 0.26 -1.78", "Si -1.29 -0.80 1.02", "Si 2.21 -0.69 1.19", "Si 0.55 2.29 1.12"], "next_state_found": {"method": "HSE06", "higher_by_eV": {"HSE06": 0.34}, "net_spin_μB": 1, "structure": "One C lies 0.79 Å from a 4-fold site of C, with 1 C at 1.29 Å and 2 Si at 1.73 to 2.24 Å. Of the host's other atoms, these have drawn apart: Si–C from 1.89 to 2.89 Å. Its largest moments, in μB, are 0.51 on C and 0.12 on C."}}, {"method": "HSE06, with r²SCAN's change to the finer mesh in its energy", "charge": 0, "stable_for_fermi_levels_eV": [1.56, 2.54], "net_spin_μB": 2, "structure": "One C lies 0.70 Å from a 4-fold site of C, with 1 C at 1.36 Å and 2 Si at 1.78 Å. Of the host's other atoms, these have drawn apart: Si–C from 1.88 to 2.60 Å and Si–C from 1.88 to 2.57 Å. Its largest moments, in μB, are 0.66 on C and 0.65 on C.", "energy_eV": {"HSE06": -244.325}, "of_which_Kumagai_Oba_correction_eV": 0, "nearest_atoms": ["C 0.00 0.00 0.00", "C -1.00 0.56 -0.73", "Si 1.25 1.20 0.40", "Si -0.43 -1.68 0.40", "Si -0.63 0.35 -2.46", "Si -2.28 1.30 0.26"], "next_state_found": {"method": "HSE06, with r²SCAN's change to the finer mesh in its energy", "higher_by_eV": {"HSE06": 0.07}, "net_spin_μB": 0, "structure": "One C lies 0.70 Å from a 4-fold site of C, with 1 C at 1.36 Å and 2 Si at 1.78 Å. Of the host's other atoms, these have drawn apart: Si–C from 1.88 to 2.60 Å and Si–C from 1.88 to 2.57 Å. Its largest moments, in μB, are 0.53 on C and -0.50 on C. With opposed moments it may be a broken-symmetry stand-in, in which case the true spin state and the gaps to other spins may differ."}}, {"method": "HSE06, with r²SCAN's change to the finer mesh in its energy", "charge": -1, "stable_for_fermi_levels_eV": [2.54, 2.78], "net_spin_μB": 1, "structure": "One C lies 0.90 Å from a 4-fold site of C, with 1 C at 1.43 Å and 3 Si at 1.78 to 2.03 Å. Of the host's other atoms, these have drawn apart: C–Si from 1.89 to 2.52 Å and C–Si from 1.89 to 2.52 Å. Its largest moments, in μB, are 0.59 on C.", "energy_eV": {"HSE06": -241.787}, "of_which_Kumagai_Oba_correction_eV": 0.11, "nearest_atoms": ["C 0.00 0.00 0.00", "C 0.78 0.44 -1.11", "Si -1.40 1.10 -0.02", "Si 0.25 -1.76 -0.02", "Si 0.32 0.19 2.00", "Si 2.11 1.22 -0.22", "C -1.33 1.16 1.85", "C 0.35 -1.73 1.85"], "next_state_found": {"method": "HSE06, with r²SCAN's change to the finer mesh in its energy", "higher_by_eV": {"HSE06": 0.02}, "net_spin_μB": 1, "structure": "One C lies 0.99 Å from a 4-fold site of C, with 1 C at 1.41 Å and 4 Si at 1.72 to 2.22 Å. Of the host's other atoms, these have drawn apart: C–Si from 1.89 to 2.84 Å. Its largest moments, in μB, are 0.47 on C and 0.12 on C."}}, {"method": "HSE06, with r²SCAN's change to the finer mesh in its energy", "charge": -2, "stable_for_fermi_levels_eV": [2.78, 3.14], "net_spin_μB": 0, "structure": "One C lies 0.98 Å from a 4-fold site of C, with 1 C at 1.47 Å and 4 Si at 1.70 to 2.22 Å. Of the host's other atoms, these have drawn apart: C–Si from 1.89 to 2.84 Å.", "energy_eV": {"HSE06": -239.009}, "of_which_Kumagai_Oba_correction_eV": 0.552, "nearest_atoms": ["C 0.00 0.00 0.00", "C 0.89 -0.35 -1.11", "Si -1.42 0.92 -0.07", "Si 0.36 -0.09 1.88", "Si 0.47 -1.91 -0.23", "Si 2.09 0.72 -0.27", "C -1.32 0.88 1.82"], "next_state_found": {"method": "HSE06, with r²SCAN's change to the finer mesh in its energy", "higher_by_eV": {"HSE06": 0.18}, "net_spin_μB": 0, "structure": "One C lies 0.80 Å from a 4-fold site of C, with 1 C at 1.50 Å and 3 Si at 1.73 to 1.87 Å. Of the host's other atoms, these have drawn apart: Si–C from 1.88 to 2.88 Å."}}], "search": {"charges_tried": [-4, -3, -2, -1, 0, 1, 2, 3, 4], "r2SCAN_relaxations_in_the_small_cell": 661, "r2SCAN_relaxations_in_the_main_cell": 46, "HSE06_relaxations": 18}, "host_crystal": {"lattice": "relaxed in r²SCAN", "primitive_cell_Å": ["3.0775 0.0000 0.0000", "-1.5388 2.6652 0.0000", "0.0000 0.0000 10.0765"], "atoms_Å": ["Si 0.0000 0.0000 10.0762", "Si 0.0000 0.0000 5.0380", "Si 0.0000 1.7768 2.5194", "Si 1.5388 0.8884 7.5577", "C 0.0000 0.0000 1.8885", "C 0.0000 0.0000 6.9268", "C 0.0000 1.7768 4.4143", "C 1.5388 0.8884 9.4526"], "static_permittivity_in_r2SCAN_xx_yy_zz": [9.7, 9.7, 10.4], "supercells": {"small": {"atoms": 96, "nearest_image_Å": 10.7}, "main": {"atoms": 160, "nearest_image_Å": 12.3, "matrix": [[0, 4, 0], [2, -1, -1], [-5, -2, 0]], "k_point": [0.188, 0.145, 0.25]}, "large": {"atoms": 320, "nearest_image_Å": 15.9}}}, "notes_on_the_results": {"notes_with_values_in_HSE06_unless_they_name_another_method": ["C_i(0) has another spin within 0.1 eV, so its spin is undecided."]}, "run_times": ["search of many r²SCAN relaxations, four at a time, in the small cell, 9 runs (97 atoms): 633 to 1,683 s each on 16 vCPUs (AMD EPYC).", "r²SCAN relaxation, in the main cell, 47 runs: 28 to 176 s each on 8 vCPUs (AMD EPYC).", "HSE06 band edges, in the primitive cell (8 atoms): 8 s on 32 vCPUs (AMD EPYC).", "r²SCAN band edges, in the primitive cell, 2 runs (8 atoms): 6 to 10 s each on 32 vCPUs (AMD EPYC).", "HSE06 relaxation, in the main cell, 19 runs: 5 to 9 s each on one H100.", "r²SCAN single point, in the main cell on 2×2×2 k-points, 29 runs: 31 to 97 s each on 16 vCPUs (AMD EPYC).", "r²SCAN single point, in the main cell, 13 runs: 18 to 59 s each on 8 vCPUs (AMD EPYC).", "r²SCAN relaxation, in the large cell: 31 s on 32 vCPUs (AMD EPYC).", "r²SCAN relaxation, in the large cell, 5 runs: 5 to 7 s each on one H100."]}